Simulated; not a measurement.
{"formula": "La8RuIr5", "space_group": "I-4", "property": "orbital make-up of the electronic states", "method": {"name": "r²SCAN, with Löwdin's projections of the states", "program": "our DFT code", "known_error": "In our tests on 61 crystals, our DFT code and VASP agreed within 0.05 eV on a centre and 1 point on a share nine times in ten, but another choice of orbitals often changes a share by 10 to 60% of itself, and typically moves a centre by 0.1 eV, or by 0.3 for an early metal's d and 0.7 for a metal's p."}, "notes": ["Our DFT code projects the states on free atoms' orbitals, made orthogonal by Löwdin's method, and our own script averages over energy, so counts and shares are approximate.", "A shell's centre is the mean energy of the middle 80% of its filled states, over all its element's atoms, and its marks are the means around their 10% and 90% points. Its count includes its share of the bonds, so a formally empty shell has one too.", "Energies are from the Fermi level, and states are counted down to −12 eV, or −17 for La 5d. A shell may have gaps between its marks, so its centre is a mean and needn't be a level. Weight in a distant band can pull a mark far out, and the centre too.", "Densities of states are of both spins, and are converged to about 5%, except beside narrow peaks and in dips. Those at the Fermi level are averaged over about 0.1 eV, so beside a steep edge they take in its tail.", "The rest of the states lies in shells that aren't named, such as most elements' outer s, or in no orbital, as between the atoms. Most metals' empty p shells aren't projected on, so their neighbours' counts and shares take in part of that weight.", "The d shell of La is wide enough to take in part of the neighbours' states, so its weight in the filled states and at the Fermi level can be too high.", "The f shell of La is empty in the free atom, so its count is mixed in from other states, and its weight in the filled states and at the Fermi level depends much on the projection.", "These states are calculated without spin–orbit coupling, which would split Ir 5d."], "structure": {"cell": {"a": 8.949, "c": 9.025}, "sites": [["La", "8g", 0.0534, 0.3032, 0.9347], ["La", "8g", 0.0596, 0.1935, 0.3208], ["Ru", "2a", 0, 0, 0], ["Ir", "2c", 0, 0.5, 0.25], ["Ir", "8g", 0.1232, 0.2476, 0.6275]], "relaxed_in": "r²SCAN", "starting_structure": "a calculated one from the Alexandria database"}, "values": {"filled_shells": {"La 5d": {"electrons_per_atom": 2.1, "centre_eV": -2.38, "lower_mark_eV": -3.5, "upper_mark_eV": -0.5}, "La 4f": {"electrons_per_atom": 0.2, "centre_eV": -1.86, "lower_mark_eV": -2.9, "upper_mark_eV": -0.7}, "Ru 4d": {"electrons_per_atom": 7.5, "centre_eV": -1.44, "lower_mark_eV": -2.5, "upper_mark_eV": -1.0}, "Ir 5d": {"electrons_per_atom": 8.1, "centre_eV": -2.26, "lower_mark_eV": -3.1, "upper_mark_eV": -1.5}}, "states_at_the_fermi_level_per_eV_per_atom": 0.6, "mean_states_per_eV_per_atom_in_ranges_from_the_fermi_level": {"−1.5 to 0 eV": 0.8, "−0.3 to 0 eV": 0.59, "0 to 0.3 eV": 0.61, "0 to 1.5 eV": 0.82}, "shares_at_the_fermi_level_percent": {"La 5d": 54, "Ir 5d": 11, "La 4f": 6, "Ru 4d": 4, "the rest": 24}, "states_at_the_fermi_level_per_eV_per_atom_of_its_element": {"La 5d": 0.57, "La 4f": 0.059, "Ru 4d": 0.38, "Ir 5d": 0.19}}, "ground_state": {"method": "r²SCAN", "program": "our DFT code", "energy_above_hull_meV_per_atom": 24, "magnetic_order": "none"}, "notes_on_the_results": {"notes": ["Within 1.5 eV of the Fermi level the density of states, per eV and atom and averaged over about 0.1 eV, is highest (2.01) at −1.30 eV. It stays above half of that from −1.53 to −1.07 eV, which reaches beyond those 1.5 eV. Within 1.5 eV of the Fermi level it is lowest (0.024) at −0.80 eV."]}, "run_times": {"this_property": ["Our DFT code, r²SCAN single point with density of states (14 atoms, 6×6×6 k-mesh, 11×11×11 k-mesh for the density of states): 2.2 min on 16 vCPUs (AMD EPYC)."]}}